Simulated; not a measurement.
{"formula": "LiCdBO3", "space_group": "P-1", "property": "infrared spectrum", "method": {"name": "r²SCAN, from the harmonic vibrations at Γ and the Born charges", "program": "dft", "known_error": "In our tests of r²SCAN on 200 measured infrared and Raman lines of 41 crystals, half of the frequencies were within 1.6% and nine in ten within 7%, soft ones worst, but no intensity was compared with a measurement."}, "notes": ["By symmetry, the optical modes are 18Ag, seen in Raman spectra alone; and 15Au, seen in infrared spectra alone.", "Only a few kinds of bond are examined in naming a mode's motion, so it may also stretch others.", "The lines are at their harmonic, transverse frequencies. Stability away from Γ wasn't calculated. Intensities are areas, averaged over directions and for a mole of the formula as it's written. A relative one has the largest as 100, and is null where symmetry forbids the line. Only the main shares of the kinetic energy are given.", "The remaining notes are on the crystal's structure and ground state.", "The gap in r²SCAN is typically 20 to 30% too narrow, by our tests."], "caution": "Some of these results are doubtful; see the notes after them.", "structure": {"cell": {"a": 5.2, "b": 5.248, "c": 6.106, "alpha": 89.5, "beta": 67.56, "gamma": 60.96}, "sites": [["Li", "2i", 0.0657, 0.3651, 0.1654], ["Cd", "2i", 0.3437, 0.7411, 0.2656], ["B", "2i", 0.3016, 0.933, 0.7675], ["O", "2i", 0.1303, 0.8558, 0.6821], ["O", "2i", 0.2234, 0.224, 0.8038], ["O", "2i", 0.4589, 0.2839, 0.1762]], "relaxed_in": "r²SCAN", "starting_structure": "a measured one from the Crystallography Open Database"}, "values": {"infrared_active_lines": 15, "strongest_line_cm-1": 1202, "its_intensity_km_per_mol": 1291, "total_intensity_km_per_mol": 3992, "highest_polar_longitudinal_frequency_cm-1": 1380, "lines": [{"frequency_cm-1": 72, "symmetry": "Ag", "relative_intensity": null, "raman_active": true, "kinetic_energy": "Cd 84%"}, {"frequency_cm-1": 93, "symmetry": "Ag", "relative_intensity": null, "raman_active": true, "kinetic_energy": "Cd 83%"}, {"frequency_cm-1": 128, "symmetry": "Ag", "relative_intensity": null, "raman_active": true, "kinetic_energy": "Cd 83%"}, {"frequency_cm-1": 153, "symmetry": "Au", "relative_intensity": 10, "raman_active": false, "kinetic_energy": "O 51%, Cd 34%", "motion": "stretches Cd–O"}, {"frequency_cm-1": 175, "symmetry": "Ag", "relative_intensity": null, "raman_active": true, "kinetic_energy": "O 89%", "motion": "turns BO₃ groups"}, {"frequency_cm-1": 201, "symmetry": "Au", "relative_intensity": 5, "raman_active": false, "kinetic_energy": "O 66%, Cd 21%"}, {"frequency_cm-1": 230, "symmetry": "Au", "relative_intensity": 9, "raman_active": false, "kinetic_energy": "O 46%, Cd 35%"}, {"frequency_cm-1": 236, "symmetry": "Ag", "relative_intensity": null, "raman_active": true, "kinetic_energy": "O 89%", "motion": "turns BO₃ groups"}, {"frequency_cm-1": 252, "symmetry": "Au", "relative_intensity": 5, "raman_active": false, "kinetic_energy": "O 78%", "motion": "turns BO₃ groups"}, {"frequency_cm-1": 263, "symmetry": "Ag", "relative_intensity": null, "raman_active": true, "kinetic_energy": "O 71%"}, {"frequency_cm-1": 271, "symmetry": "Ag", "relative_intensity": null, "raman_active": true, "kinetic_energy": "O 61%, Cd 19%", "motion": "shifts BO₃ groups"}, {"frequency_cm-1": 293, "symmetry": "Ag", "relative_intensity": null, "raman_active": true, "kinetic_energy": "O 80%", "motion": "stretches Cd–O"}, {"frequency_cm-1": 328, "symmetry": "Au", "relative_intensity": 0, "raman_active": false, "kinetic_energy": "O 88%", "motion": "turns BO₃ groups"}, {"frequency_cm-1": 341, "symmetry": "Ag", "relative_intensity": null, "raman_active": true, "kinetic_energy": "O 60%, Li 36%"}, {"frequency_cm-1": 353, "symmetry": "Au", "relative_intensity": 22, "raman_active": false, "kinetic_energy": "Li 76%, O 21%"}, {"frequency_cm-1": 375, "symmetry": "Au", "relative_intensity": 0, "raman_active": false, "kinetic_energy": "O 95%", "motion": "turns BO₃ groups"}, {"frequency_cm-1": 377, "symmetry": "Ag", "relative_intensity": null, "raman_active": true, "kinetic_energy": "Li 58%, O 36%"}, {"frequency_cm-1": 486, "symmetry": "Au", "relative_intensity": 25, "raman_active": false, "kinetic_energy": "Li 76%, O 23%"}, {"frequency_cm-1": 496, "symmetry": "Ag", "relative_intensity": null, "raman_active": true, "kinetic_energy": "Li 76%, O 22%"}, {"frequency_cm-1": 520, "symmetry": "Au", "relative_intensity": 23, "raman_active": false, "kinetic_energy": "Li 78%, O 19%"}, {"frequency_cm-1": 538, "symmetry": "Ag", "relative_intensity": null, "raman_active": true, "kinetic_energy": "Li 85%"}, {"frequency_cm-1": 619, "symmetry": "Ag", "relative_intensity": null, "raman_active": true, "kinetic_energy": "O 80%", "motion": "bends BO₃ groups"}, {"frequency_cm-1": 625, "symmetry": "Au", "relative_intensity": 1, "raman_active": false, "kinetic_energy": "O 81%", "motion": "bends BO₃ groups"}, {"frequency_cm-1": 631, "symmetry": "Au", "relative_intensity": 1, "raman_active": false, "kinetic_energy": "O 81%", "motion": "bends BO₃ groups"}, {"frequency_cm-1": 633, "symmetry": "Ag", "relative_intensity": null, "raman_active": true, "kinetic_energy": "O 86%", "motion": "bends BO₃ groups"}, {"frequency_cm-1": 706, "symmetry": "Au", "relative_intensity": 14, "raman_active": false, "kinetic_energy": "B 79%, O 20%", "motion": "bends BO₃ groups"}, {"frequency_cm-1": 754, "symmetry": "Ag", "relative_intensity": null, "raman_active": true, "kinetic_energy": "B 77%, O 23%", "motion": "bends BO₃ groups"}, {"frequency_cm-1": 921, "symmetry": "Au", "relative_intensity": 0, "raman_active": false, "kinetic_energy": "O 99%", "motion": "stretches B–O symmetrically"}, {"frequency_cm-1": 930, "symmetry": "Ag", "relative_intensity": null, "raman_active": true, "kinetic_energy": "O 99%", "motion": "stretches B–O symmetrically"}, {"frequency_cm-1": 1202, "symmetry": "Au", "relative_intensity": 100, "raman_active": false, "kinetic_energy": "B 75%, O 25%", "motion": "stretches B–O antisymmetrically"}, {"frequency_cm-1": 1210, "symmetry": "Ag", "relative_intensity": null, "raman_active": true, "kinetic_energy": "B 73%, O 27%", "motion": "stretches B–O antisymmetrically"}, {"frequency_cm-1": 1256, "symmetry": "Ag", "relative_intensity": null, "raman_active": true, "kinetic_energy": "B 73%, O 27%", "motion": "stretches B–O antisymmetrically"}, {"frequency_cm-1": 1264, "symmetry": "Au", "relative_intensity": 92, "raman_active": false, "kinetic_energy": "B 74%, O 25%", "motion": "stretches B–O antisymmetrically"}]}, "ground_state": {"method": "r²SCAN", "program": "dft", "energy_above_hull_meV_per_atom": 0, "magnetic_order": "none"}, "notes_on_the_results": {"notes": ["The second strongest line, at 1264 cm⁻¹, is 92% as strong as the strongest, so a small error could make them change places.", "The Born charges, as means over directions and each element's atoms, are 1.04 for Li, 2.32 for Cd, 2.03 for B and −1.80 for O. A line's dipole needn't follow from the mean Born charges, since their principal values run from 0.59 to 2.83 for B and from −2.60 to −1.16 for O."]}, "run_times": {"this_property": ["r²SCAN DFPT Γ-point phonons, permittivity and Born charges with their ground state (12 atoms, 80 k-points, further k-points of its own for the field's response): 20 s on 16 vCPUs (AMD EPYC)."]}}